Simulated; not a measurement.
{"formula": "MgGa2Se2S2", "space_group": "R-3m", "property": "point defect", "of": {"defect": "N on Se's site"}, "method": {"name": "r²SCAN+rVV10 supercell at one k-point, searched from several starting structures in PBEsol, corrected for its size, and set against HSE06's band edges", "program": "VASP 6.6.1, with our DFT code for the band edges and the permittivity, and pydefect 0.10.1 for the correction", "known_error": "Twenty-four acceptors' levels were 0.26 eV from measured ones on average, and mostly too deep, and localised holes were up to 0.8 eV too deep; formation energies were 0.5 eV off for Schottky and Frenkel pairs, nearly all in halides, and a like calculation of neutral oxygen vacancies was 0.8 eV off."}, "notes": ["Charges from +1 to −1 were calculated, in a supercell of 49 atoms whose images lie 10.1 Å apart. There, at one mean-value k-point, away from Γ, VASP relaxed eight defect structures with PBEsol, and then, with r²SCAN+rVV10, the best at each charge that the defect held. A relaxation stops, often at its first step in the second functional, once it is predicted to gain under 4 meV more in the first or 8 meV in the second, and that gain is counted. One that runs out of steps may have up to 50 meV left. The size correction (after Kumagai and Oba) uses a static permittivity of 6.6 to 10.4 by axis.", "N₂ is taken as no richer than at 1000 K and 1 bar, and all else is at 0 K.", "The remaining notes are on the crystal's structure and ground state.", "The gap in r²SCAN+rVV10 is typically 20 to 30% too narrow, by our tests."], "caution": "Some of these results are doubtful; see the notes after them.", "structure": {"cell": {"a": 3.806, "c": 37.604}, "sites": [["Mg", "3a", 0, 0, 0], ["Ga", "6c", 0, 0, 0.2401], ["Se", "6c", 0, 0, 0.1227], ["S", "6c", 0, 0, 0.2982]], "relaxed_in": "r²SCAN+rVV10", "starting_structure": "a calculated one, made by putting other elements into a structure from the Materials Project or the Crystallography Open Database and relaxing it with the learned potential PET-OMat"}, "values": {"host_band_gap_eV": 2.38, "stable_charges": [1, 0, -1], "transition_levels": [{"charges": "+1/0", "above_valence_band_eV": 0.43, "below_conduction_band_eV": 1.95}, {"charges": "0/-1", "above_valence_band_eV": 0.62, "below_conduction_band_eV": 1.76, "kind": "hole localised at the defect"}], "formation_energy_with_fermi_level_at_valence_band_top_eV": {"+1": 2.13, "0": 2.56, "-1": 3.18}, "formation_energy_with_fermi_level_in_mid_gap_eV": 1.99, "growth_for_these_energies": {"favours_the_defect": "most", "chemical_potentials_from_elements_at_0_K_eV": {"N": -1.03, "Se": -0.97}, "in_equilibrium_with": ["N₂ gas at 1000 K and 1 bar", "solid GaN from the Materials Project", "solid GaS from the Materials Project", "solid MgS from the Materials Project"]}, "unpaired_electrons": {"+1": 0, "0": 1, "-1": 0}, "capture_of_a_carrier": {"charge_before": 0, "captures": "electron", "zero_phonon_line_eV": 1.76, "relaxation_energy_eV": 0.57, "mean_phonon_energy_meV": 33, "huang_rhys_factor": 17.3, "classical_barrier_to_nonradiative_capture_eV": 0.63, "emission_peak_if_radiative_eV": 1.19, "emission_width_at_300_K_eV": 0.43}}, "ground_state": {"method": "r²SCAN+rVV10", "program": "our DFT code", "energy_above_hull_meV_per_atom": 0, "magnetic_order": "none"}, "notes_on_the_results": {"notes": ["Aligned by the mean electrostatic potential, HSE06's valence-band top lies 0.36 eV below r²SCAN+rVV10's, and its conduction-band bottom 0.21 eV above r²SCAN+rVV10's, whose gap is 1.81 eV with the supercell's settings. Unless it is said below, a deep level stays put while those edges move, so its depth changes by that edge's shift.", "At the level (0/−1) the hole is localised on a single N (one with 3 Ga neighbours). Its energy is taken from the orbital that it empties, in the distorted cell with that orbital filled, since r²SCAN would spread it out, and moves with the valence-band top from r²SCAN to HSE06.", "At a charge of −1, it has 3 Ga at 1.93 Å, where Se had 3 Ga at 2.46 Å, and lies 0.5 Å off the site. At a charge of +1, it has 3 Ga at 1.90 to 1.94 Å, where Se had 3 Ga at 2.46 Å, and 2 S atoms have moved 0.9 Å off their sites, and two S have formed a bond of 2.12 Å. At a charge of 0 the defect has the localised hole. 68% of its orbital is on one N. The N's 3 bonds to Ga, of 1.93 Å, lengthen by 0.07 Å. The N moves 0.18 Å relative to those neighbours.", "At a charge of 0 the defect can capture an electron from the conduction-band bottom, which frees 1.76 eV. The atoms then move, by 2.1 amu^½ Å in mass-weighted distance, and give 0.57 eV to phonons, so the emission peaks at 1.19 eV. Of that relaxation, 0.14 eV is the correction for the cell's size, mostly for the ions' polarisation beyond it. The motion and its forces are only those within the cell. By the forces that set off that motion, the phonons' mean energy is 33 meV, and so the Huang–Rhys factor is 17. That makes the band 0.32 eV wide at half its height in the cold, and 0.43 eV at 300 K. The two states' parabolas cross 0.63 eV up, which is the classical barrier to capture without light. Any error in HSE06's gap passes into these energies. Stiff modes rule the phonons' mean energy, so the Huang–Rhys factor is a lower bound. In our tests in GaN, this method's emission peaks were 0.15 to 0.9 eV too low.", "The charge 0 is stable by only 0.10 eV, which is within this method's error, so it may not be stable at all. Only the nearest neighbours are listed, so longer bonds may be left out."]}, "run_times": {"this_property": ["Our DFT code, r²SCAN single point, 2 runs (7 atoms): 6 s (100 k-points) and 8 s (256 k-points) on 4 vCPUs (AMD EPYC).", "Our DFT code, r²SCAN single point with band energies, 2 runs (7 atoms, 100 k-points): 6 s (bands at 3 k-points) and 10 s (bands at 59 k-points) on 4 vCPUs (AMD EPYC).", "Our DFT code, HSE06 single point with band energies (7 atoms, 100 k-points, bands at 2 k-points): 6.7 min on 16 vCPUs (AMD EPYC).", "Our DFT code, r²SCAN single point with band energies (7 atoms, 128 k-points, bands at 4 k-points): 10 s on 4 vCPUs (Intel Xeon).", "Our DFT code, r²SCAN DFPT Γ-point phonons, permittivity and Born charges with their ground state (7 atoms, 98 k-points, further k-points of its own for the field's response): 14 s on 16 vCPUs (AMD EPYC).", "pydefect, finite-size charge corrections, 10 runs: 2 to 3 s each on 4 vCPUs (AMD EPYC), summing to 23 s.", "Its runs, timed or not, include those on the perfect crystal, and any on an element, but not those behind its hull of competing phases."]}}